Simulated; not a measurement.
{"formula": "Ba4YCo3O12", "space_group": "C2/m", "property": "surface energy and work function", "of": {"face": "(1 1 0)", "terminations": ["Ba, with O at 0.20 Å beneath it as cut", "Y, with Ba at 0.63 Å beneath it as cut"]}, "method": {"name": "r²SCAN on a slab", "program": "dft", "known_error": "In our r²SCAN tests on four faces of Fe and Ni, work functions were 0.25 to 1.0 eV too low, and Fe's mean surface energy matched measurement; other magnets' are untested."}, "notes": ["The slab was started in the crystal's magnetic order, and no other was tried at the face.", "The surface stress is rough: in our test on one face of a metal, it went from 0.8 to 1.9 N/m with the mesh and the thickness.", "The moments are sizes, for each element's outermost atoms, however deep those lie. Each is within a sphere whose radius is about 0.4 of its atom's shortest bond, so a change in that bond at the face changes the value by that alone.", "The cut breaks 25.5 Ba–O (2.88 to 2.97 Å) and 5.5 Y–O (2.19 to 2.20 Å) bonds per nm², for the two new faces together.", "The slab's two sides differ, so its energy and stress are their means, and any pair of numbers is in the order of the terminations.", "The slab's atoms weren't shaken in DFT, so any distortion that orders the orbitals at the face may have been missed. In our tests with a U on six faces whose ions have a choice of orbitals, shaking lowered two surface energies, by 12 and 23%.", "The slab is bare and stoichiometric. A learned potential (PET-OMat) chose its cut and starting positions, from which r²SCAN relaxed it, with its middle held. A reconstruction may have been missed, and no other thickness was tried.", "The remaining notes are on the crystal's structure and ground state.", "Without a U, r²SCAN can turn an insulating oxide or halide with moments into a metal.", "r²SCAN can give a metal moments that are too large, or that the real one lacks, and can choose the wrong order."], "caution": "Some of these results are doubtful; see the notes after them.", "structure": {"cell": {"a": 9.964, "b": 5.749, "c": 9.98, "beta": 109.61}, "sites": [["Ba", "4i", 0.1292, 0, 0.3875], ["Ba", "4i", 0.2861, 0, 0.8585], ["Y", "2a", 0, 0, 0], ["Co", "2d", 0, 0.5, 0.5], ["Co", "4i", 0.4138, 0, 0.2392], ["O", "4i", 0.2252, 0, 0.1362], ["O", "4i", 0.3972, 0, 0.626], ["O", "8j", 0.0448, 0.269, 0.8647], ["O", "8j", 0.113, 0.2839, 0.6247]], "relaxed_in": "r²SCAN", "starting_structure": "a guess, made by putting other elements into another crystal's structure, and relaxing or resizing it with learned potentials", "slab": {"atoms": 60, "thickness_A": 14.7, "surface_cell": {"a": 5.75, "b": 9.97, "gamma": 106.6}}}, "values": {"mean_surface_energy_J_per_m2": 1.16, "work_function_eV": [3.92, 1.74], "mean_tensile_surface_stress_averaged_over_directions_N_per_m": 1.2, "outer_atoms_move_out_from_slab_middle_A": [{"Ba": -0.2}, {"Y": -0.12}], "moment_within_spheres_of_topmost_atoms_μB": [{"Co": 1.29}, {"Co": 0.65}], "their_moment_within_spheres_in_the_crystal_μB": [{"Co": 1.0}, {"Co": 1.0}]}, "ground_state": {"method": "r²SCAN", "program": "dft", "energy_above_hull_meV_per_atom": 5, "magnetic_order": "ferromagnetic", "kind_of_order_is_decided_in_this_method": false}, "notes_on_the_results": {"notes": ["In r²SCAN+U (U = 2.3 eV on Co) the crystal has a gap of 0.40 eV. Here it's relaxed and cut without the U, which our slabs keep only for closed shells, or for magnets with a clear gap. The slab's d or f electrons may still have settled in other orbitals than the crystal's, which isn't checked directly.", "The remaining notes are on the crystal's structure and ground state.", "The crystal's structure is within 0.1 Å of space group R-3m.", "The magnetic order is undecided, since the lowest states are too close to rank with confidence."]}, "run_times": {"this_property": ["The learned potential PET-OMat, first guess at the structure, which DFT may not use (20 atoms): 8 s on 4 vCPUs (AMD EPYC).", "The learned potential PET-OMat, screening and relaxations of candidate slabs, 4 runs: from 60 s (at most 96 atoms, 1 face) to 3.6 min (at most 160 atoms, 4 faces) on 16 vCPUs, summing to 11 min.", "r²SCAN relaxation in a fixed cell, 3 runs (spin-polarised, cell with vacuum): from 2.0 min (40 atoms, 49 k-points, 5 steps) to 8.8 min (60 atoms, 28 k-points, 11 steps) on 16 vCPUs (AMD EPYC), summing to 17 min.", "r²SCAN single point, 6 runs (spin-polarised): from 2.2 min (20 atoms, 700 k-points) to 7.5 min (60 atoms, 60 k-points, cell with vacuum) on 16 vCPUs (AMD EPYC), summing to 23 min.", "Together these used 14 vCPU-hours.", "These runs were for 3 cuts of its faces together."]}}